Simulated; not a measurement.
{"material": "amorphous SiO₂/largely crystalline HfO₂ with an oxide layer of 75% Nb and 25% Li", "family": "dipole layers between amorphous silica and largely crystalline hafnia", "design": {"dopant": "Li", "codopant": "Nb", "share": 75}, "added_cations_1e14_per_cm2": {"Li": 1.81, "Nb": 5.44}, "method": "Learned potentials made this structure. NEP89 quenched the two films, and PET-MAD relaxed them, and then, with every mass set to 25 u, melted the middle of the stack at 5000 K, held it at 3200 K for 4.5 ps, cooled it to 1400 K in 9 ps and then to 100 K, and relaxed it. r²SCAN at 500 eV (PAW, Γ point, dipole correction) then relaxed it for up to 12 steps, towards 0.12 eV/Å. Atoms tagged 0 stayed where the potentials put them, and those tagged 2 moved as one body. The undoped stacks' and crystalline oxides' values were calculated beforehand in the DFT code, with the same PAW files. A threshold shift is the vacuum step of a blank, which is the same stack with a layer of HfO₂, less this stack's.", "check_against_measurements": "This method missed its check: for six elements, differences between mean shifts were 0.32 V off, where 0.25 was allowed and predicting no change gives 0.44. That supports a large change's direction, and not its size. The other quantities are unchecked. No measured shift was compared for Li. No measured shift was compared for Nb.", "limits": "There is no silicon channel, gate metal or fixed charge, and the layer was put at the interface by hand. The potentials have no explicit long-range electrostatics. PET-MAD's energies favour large dipoles more than r²SCAN's do, so it probably exaggerates differences between layers. The slab's free faces can set its gap. The melt's height is fixed by an assumed volume for each oxide, which the added thickness mostly repeats.", "note": "This is one small glass. Its step scatters from glass to glass by 0.6 to 1.2 V, depending on the layer, so only the mean of many is a prediction. A state's shares are as the DFT code divides it among the atoms, and another division would give other shares.", "zero_of_the_shifts": "The blank only adds HfO₂ to HfO₂, which should shift nothing, yet its vacuum step lies 0.26 ± 0.05 V from that of the stack with no layer, for an unknown cause. So the zero of these shifts is unsure by about that much, and those from the blank were mostly more negative than the measured ones.", "threshold_shift_of_all_cells_V": {"mean": -0.38, "standard_error": 0.066, "cells": 128, "mean_from_the_stack_with_no_layer": -0.116}, "r2SCAN": {"vacuum_step_hafnia_less_silica_eV": -0.109, "slab_gap_eV": 3.191, "highest_filled_state_shares": {"O": 0.95, "Si": 0.0, "Hf": 0.05, "Li": 0.0, "Nb": 0.0}, "lowest_empty_state_shares": {"O": 0.29, "Si": 0.0, "Hf": 0.07, "Li": 0.01, "Nb": 0.63}, "threshold_shift_V": -0.625, "largest_force_left_eV_per_angstrom": 0.12, "dopants": {"Li": {"effective_coordination_number": 2.91, "oxygen_bond_angstrom": 1.955, "share_of_its_oxygens_on_Si": 0.17, "share_of_its_oxygens_on_Hf": 0.5}, "Nb": {"effective_coordination_number": 4.4, "oxygen_bond_angstrom": 1.904, "share_of_its_oxygens_on_Si": 0.08, "share_of_its_oxygens_on_Hf": 0.71}}, "Si_O_Si_bridges": 47, "oxygens_on_one_Si": 2, "O_O_bonds": 0}, "structure_from_the_learned_potentials": {"cell_angstrom": [10.5, 10.5, 29.0], "elements": "O O Si O O O O O O O Si O O O Si Si O O Si Si O O Si Si O O Si O Si Si O Si Si Si Si Si O Si Si O Si O Si O O O O O Si O O O O O O Si O O O O O O O Si O O Si O O O O O O Hf Hf Hf O O O Hf O O O O O Hf O O O Hf Hf Hf O O O Hf O O O O O Hf O O O O O O O Hf O O O O Hf O Hf O O Hf Hf O O O Hf O O O O O Hf O Hf Hf Hf Hf O Hf O O O Hf O Hf O Li Li Nb Nb O Nb O O O O O O O Nb O O O O O O Nb Nb O", "tags": "101000101101001011110110100000111000111111111010111100001000001000010111221122212111221111121222212112122121221211111212211122222221111211122221111111111111111111111111", "positions_angstrom": [[8.472, 8.83, 9.925], [10.096, 2.97, 6.0], [1.076, 9.822, 11.164], [10.276, 7.886, 8.123], [8.275, 9.634, 7.479], [0.673, 5.413, 7.241], [8.345, 4.774, 10.337], [6.567, 9.819, 5.334], [1.14, 6.309, 9.718], [0.88, 0.802, 11.774], [7.968, 6.648, 6.348], [6.844, 4.422, 13.403], [10.433, 0.871, 7.544], [6.603, 4.826, 8.34], [6.289, 7.499, 11.89], [10.237, 1.318, 5.989], [9.387, 8.833, 18.23], [1.426, 8.106, 17.761], [8.092, 1.614, 11.881], [2.44, 5.621, 10.401], [8.426, 7.992, 5.493], [3.209, 2.498, 11.035], [5.904, 3.56, 12.444], [3.906, 7.888, 7.898], [3.517, 6.761, 10.754], [9.047, 0.356, 5.365], [1.273, 0.52, 8.375], [5.052, 3.951, 6.519], [8.095, 9.594, 5.866], [8.754, 8.41, 8.431], [5.845, 4.09, 10.892], [3.774, 8.365, 10.801], [3.063, 2.825, 9.456], [2.573, 0.771, 5.835], [4.541, 2.48, 6.97], [5.128, 10.182, 6.0], [2.522, 9.161, 11.475], [0.342, 2.271, 12.154], [8.731, 9.071, 11.488], [7.783, 8.03, 12.27], [6.782, 5.082, 9.973], [5.18, 8.653, 11.546], [2.909, 3.454, 12.304], [2.882, 4.443, 9.375], [2.266, 4.919, 11.878], [2.347, 10.496, 7.271], [6.641, 2.089, 12.404], [4.578, 6.407, 7.75], [9.259, 3.489, 9.961], [0.104, 3.321, 10.901], [6.439, 6.559, 10.564], [8.387, 2.161, 10.365], [7.896, 7.128, 7.918], [5.435, 1.147, 6.682], [3.135, 2.264, 6.174], [9.962, 4.317, 6.962], [8.189, 0.022, 11.903], [4.354, 2.448, 8.576], [2.32, 7.533, 7.66], [6.473, 6.124, 5.991], [8.878, 5.3, 6.238], [1.109, 0.936, 5.154], [3.989, 8.751, 9.259], [0.96, 6.769, 8.135], [9.624, 3.639, 8.408], [4.681, 8.892, 6.885], [5.628, 5.337, 7.142], [1.808, 1.939, 8.968], [3.78, 10.468, 5.076], [10.338, 8.923, 11.733], [1.553, 2.908, 13.068], [0.969, 9.974, 9.551], [5.792, 5.59, 21.914], [7.047, 2.088, 23.495], [8.384, 4.028, 18.11], [6.198, 2.268, 19.763], [8.515, 5.592, 22.1], [5.793, 2.088, 21.913], [5.755, 0.339, 23.87], [8.07, 7.318, 17.781], [5.753, 7.345, 23.87], [2.188, 9.954, 19.689], [5.143, 1.19, 18.209], [5.462, 5.591, 15.47], [0.5, 3.84, 23.862], [9.631, 7.34, 22.388], [5.156, 8.87, 15.355], [9.796, 7.35, 20.321], [7.348, 4.053, 19.936], [5.125, 4.442, 17.026], [8.505, 0.139, 18.339], [7.049, 9.087, 23.495], [6.47, 3.114, 17.694], [3.267, 2.091, 22.109], [5.796, 9.085, 21.912], [9.63, 3.84, 22.387], [0.501, 0.34, 23.862], [4.43, 5.63, 18.443], [8.517, 9.089, 22.101], [4.537, 0.408, 20.339], [7.008, 7.5, 19.535], [4.379, 7.343, 22.4], [9.892, 0.227, 20.2], [8.197, 7.338, 23.918], [2.942, 3.84, 23.922], [4.592, 7.334, 20.309], [5.754, 3.842, 23.87], [1.8, 7.239, 20.081], [8.194, 3.84, 23.914], [1.792, 9.089, 23.495], [10.096, 3.909, 20.272], [0.5, 7.34, 23.862], [3.428, 7.118, 16.515], [3.267, 0.28, 16.884], [1.602, 7.64, 15.834], [6.858, 9.514, 17.615], [0.212, 2.088, 19.609], [0.543, 5.584, 21.906], [7.119, 0.286, 19.853], [1.793, 5.588, 23.494], [7.049, 5.59, 23.495], [1.781, 5.317, 18.294], [4.379, 9.003, 18.372], [2.199, 2.177, 19.131], [9.63, 0.341, 22.389], [3.265, 9.093, 22.109], [2.941, 0.341, 23.924], [3.266, 5.592, 22.108], [0.54, 2.088, 21.907], [8.196, 0.339, 23.917], [4.381, 0.341, 22.401], [7.978, 6.994, 15.79], [5.935, 5.604, 19.843], [0.492, 8.904, 19.642], [5.836, 9.16, 19.771], [4.382, 3.842, 22.398], [0.853, 9.504, 15.349], [3.227, 7.297, 18.654], [4.843, 3.745, 20.231], [0.542, 9.085, 21.907], [8.513, 2.089, 22.101], [1.794, 2.09, 23.494], [2.939, 7.34, 23.923], [0.393, 5.752, 19.772], [6.876, 5.579, 17.886], [7.588, 2.084, 15.688], [0.647, 5.23, 13.282], [1.463, 4.166, 16.792], [0.314, 0.657, 16.151], [8.666, 2.103, 18.819], [4.568, 7.214, 14.816], [1.034, 5.634, 15.654], [8.938, 0.759, 16.27], [2.863, 7.432, 14.122], [5.716, 6.861, 13.255], [9.419, 5.863, 18.248], [0.386, 0.546, 17.995], [9.398, 5.563, 13.736], [5.227, 10.403, 16.644], [8.273, 4.052, 15.95], [4.349, 3.55, 13.04], [0.024, 3.41, 17.818], [9.358, 2.14, 12.832], [5.966, 1.082, 15.578], [3.279, 3.738, 16.607], [7.929, 5.412, 14.703], [3.253, 0.664, 18.805], [1.037, 2.289, 15.713]]}, "structure_after_r2SCAN": {"cell_angstrom": [10.5, 10.5, 29.0], "elements": "O O Si O O O O O O O Si O O O Si Si O O Si Si O O Si Si O O Si O Si Si O Si Si Si Si Si O Si Si O Si O Si O O O O O Si O O O O O O Si O O O O O O O Si O O Si O O O O O O Hf Hf Hf O O O Hf O O O O O Hf O O O Hf Hf Hf O O O Hf O O O O O Hf O O O O O O O Hf O O O O Hf O Hf O O Hf Hf O O O Hf O O O O O Hf O Hf Hf Hf Hf O Hf O O O Hf O Hf O Li Li Nb Nb O Nb O O O O O O O Nb O O O O O O Nb Nb O", "tags": "101000101101001011110110100000111000111111111010111100001000001000010111221122212111221111121222212112122121221211111212211122222221111211122221111111111111111111111111", "positions_angstrom": [[8.466, 8.827, 9.921], [10.096, 2.97, 6.0], [1.086, 9.79, 11.166], [10.276, 7.886, 8.123], [8.275, 9.634, 7.479], [0.673, 5.413, 7.241], [8.353, 4.721, 10.344], [6.567, 9.819, 5.334], [1.137, 6.291, 9.712], [0.91, 0.767, 11.796], [7.968, 6.648, 6.348], [6.992, 4.254, 13.316], [10.433, 0.871, 7.544], [6.603, 4.826, 8.34], [6.3, 7.396, 11.881], [10.237, 1.318, 5.989], [9.598, 8.255, 18.263], [1.605, 7.496, 17.818], [8.108, 1.548, 11.846], [2.429, 5.588, 10.402], [8.426, 7.992, 5.493], [3.228, 2.445, 11.014], [5.951, 3.475, 12.396], [3.906, 7.888, 7.898], [3.51, 6.73, 10.719], [9.047, 0.356, 5.365], [1.273, 0.52, 8.375], [5.052, 3.951, 6.519], [8.095, 9.594, 5.866], [8.754, 8.41, 8.431], [5.851, 4.055, 10.865], [3.789, 8.322, 10.812], [3.058, 2.813, 9.449], [2.573, 0.771, 5.835], [4.541, 2.48, 6.97], [5.128, 10.182, 6.0], [2.532, 9.125, 11.473], [0.357, 2.239, 12.152], [8.735, 9.01, 11.493], [7.791, 7.949, 12.259], [6.799, 5.049, 9.966], [5.188, 8.566, 11.584], [2.955, 3.4, 12.285], [2.866, 4.423, 9.357], [2.335, 4.856, 11.858], [2.347, 10.496, 7.271], [6.622, 1.98, 12.305], [4.578, 6.407, 7.75], [9.278, 3.446, 9.963], [0.133, 3.268, 10.882], [6.461, 6.538, 10.502], [8.425, 2.098, 10.335], [7.896, 7.128, 7.918], [5.435, 1.147, 6.682], [3.135, 2.264, 6.174], [9.962, 4.317, 6.962], [8.207, -0.041, 11.922], [4.354, 2.448, 8.576], [2.32, 7.533, 7.66], [6.473, 6.124, 5.991], [8.878, 5.3, 6.238], [1.109, 0.936, 5.154], [4.011, 8.734, 9.27], [0.96, 6.769, 8.135], [9.624, 3.639, 8.408], [4.681, 8.892, 6.885], [5.628, 5.337, 7.142], [1.802, 1.942, 8.947], [3.78, 10.468, 5.076], [10.347, 8.884, 11.717], [1.579, 2.885, 13.067], [0.982, 9.975, 9.553], [6.019, 4.974, 21.921], [7.274, 1.472, 23.503], [8.626, 3.436, 18.112], [6.452, 1.695, 19.77], [8.742, 4.976, 22.108], [6.02, 1.472, 21.921], [5.982, -0.277, 23.878], [8.309, 6.725, 17.851], [5.98, 6.729, 23.877], [2.389, 9.368, 19.704], [5.365, 0.601, 18.231], [5.686, 5.129, 15.45], [0.727, 3.224, 23.869], [9.858, 6.724, 22.396], [5.305, 8.349, 15.359], [10.014, 6.729, 20.318], [7.592, 3.472, 19.935], [5.395, 3.904, 16.99], [8.717, -0.443, 18.338], [7.276, 8.471, 23.503], [6.69, 2.535, 17.698], [3.494, 1.475, 22.117], [6.022, 8.469, 21.919], [9.856, 3.224, 22.395], [0.728, -0.276, 23.87], [4.658, 5.026, 18.428], [8.744, 8.473, 22.109], [4.747, -0.23, 20.346], [7.223, 6.91, 19.56], [4.606, 6.727, 22.407], [10.112, -0.372, 20.2], [8.423, 6.722, 23.926], [3.168, 3.224, 23.929], [4.813, 6.719, 20.309], [5.98, 3.226, 23.878], [2.034, 6.624, 20.11], [8.421, 3.224, 23.921], [2.019, 8.473, 23.502], [10.323, 3.3, 20.264], [0.726, 6.724, 23.87], [3.618, 6.583, 16.543], [3.481, -0.306, 16.908], [1.783, 7.066, 15.893], [7.055, 8.943, 17.63], [0.447, 1.482, 19.619], [0.77, 4.968, 21.913], [7.338, -0.3, 19.859], [2.02, 4.972, 23.501], [7.275, 4.974, 23.502], [2.016, 4.704, 18.3], [4.582, 8.418, 18.396], [2.426, 1.59, 19.129], [9.857, -0.275, 22.397], [3.492, 8.477, 22.117], [3.168, -0.275, 23.932], [3.492, 4.976, 22.115], [0.767, 1.472, 21.915], [8.423, -0.277, 23.924], [4.608, -0.275, 22.408], [8.196, 6.491, 15.838], [6.15, 5.006, 19.851], [0.708, 8.302, 19.675], [6.045, 8.581, 19.787], [4.608, 3.226, 22.406], [1.054, 8.926, 15.4], [3.452, 6.692, 18.676], [5.083, 3.144, 20.231], [0.769, 8.469, 21.915], [8.74, 1.473, 22.108], [2.021, 1.474, 23.501], [3.166, 6.724, 23.93], [0.632, 5.143, 19.787], [7.101, 4.993, 17.894], [7.799, 1.522, 15.737], [0.909, 4.765, 13.76], [1.718, 3.552, 16.807], [0.533, 0.096, 16.154], [8.886, 1.513, 18.82], [4.711, 6.708, 14.814], [1.264, 5.025, 15.674], [9.156, 0.19, 16.268], [2.981, 6.875, 14.158], [5.723, 6.594, 13.143], [9.654, 5.259, 18.252], [0.603, -0.022, 17.989], [9.624, 5.118, 13.791], [5.451, 9.853, 16.671], [8.422, 3.511, 15.932], [4.403, 3.48, 13.017], [0.257, 2.8, 17.808], [9.363, 2.092, 12.801], [6.205, 0.515, 15.594], [3.546, 3.185, 16.588], [8.152, 4.942, 14.744], [3.469, 0.056, 18.818], [1.286, 1.716, 15.681]]}, "run_times": ["melt and quench of 2 cells with the learned potential PET-MAD, 64 runs (168 atoms): 2,368 to 6,025 s each on 4 vCPUs (AMD EPYC, Intel Xeon).", "r²SCAN relaxation, 128 runs (168 atoms): 86 to 1,017 s each on 16 vCPUs (AMD EPYC, Intel Xeon).", "HSE06 single point, 4 runs (168 atoms): 381 to 480 s each on 16 vCPUs (AMD EPYC)."]}